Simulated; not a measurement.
{"fragment": "Br", "formula": "Br", "face": "W(110)", "about": "Part of a network of reactions for the thermal atomic layer deposition of W on itself. The slab was cut from the crystal at rev-vdW-DF2's lattice (a = 3.172 Å), and is 6.7 Å thick, with its lowest 50% of atoms held. In rev-vdW-DF2's tests of this slab with Cl, CO and an adatom, a finer k-mesh than the energies' moved an energy of adsorption by up to 0.04 eV (2.1%), a wider cell (where the site was the same) by 0.010 eV (0.5%), and more held layers by 0.02 eV (0.8%), where the percentages are of those energies' mean size.", "method": "Plane-wave PAW DFT. rev-vdW-DF2 made the structures and vibrations, from starts that learned potentials proposed, and r²SCAN+rVV10, optB88-vdW and RPBE are single points on those structures. optB88-vdW is close kin to rev-vdW-DF2, so their agreement shows little, and RPBE has no dispersion, so it binds large fragments too weakly. A star marks what is adsorbed. Each fragment is alone in its cell on a clean face, where a film that grows is crowded and rough. Energies are electronic, with no zero-point energy unless they say so. The slab is W64, with its lowest 32 atoms held, in a cell of 1.14 nm² by 22.5 Å, with a dipole correction. Its k-mesh is 3×3 for structures and 3×3 for energies, which are extrapolated from a Gaussian smearing of 0.2 eV. Each energy had a search for lower electronic states. rev-vdW-DF2's also tested for a magnet, and the other methods have spin only where it found one. Free molecules and solids were relaxed in rev-vdW-DF2 too, in cells and meshes of their own, and each method has one cutoff for them and the slab. Atoms count as bonded within 1.22 times the sum of their covalent radii plus 0.1 Å, and hollows of different stacking aren't told apart. Wavenumbers are with the slab held still, so by the reduced mass the stretch of a bond to one of its atoms is too low, by up to about half where that atom is much the lighter.", "search": "The learned potential PET-MAD relaxed 32 starts, which were made by docking it at random sites. Another learned potential relaxed 48 more starts. DFT relaxed 1 of the proposed structures.", "known_errors": ["Against 9 binding energies of H, O and small molecules on Ru, Rh and Ir, derived from measurements, the mean absolute error was 0.33 eV (29% of the mean size) in rev-vdW-DF2, 0.49 (43%) in r²SCAN+rVV10, 0.33 (29%) in optB88-vdW and 0.29 (25%) in RPBE. In rev-vdW-DF2, all of them were too strong. RPBE's error is mostly that of NH₃ and two alkanes, which it binds too weakly or not at all. In rev-vdW-DF2, 7 differences between them of over 0.2 eV (0.61 on average) were 25% off, and 100% had the right sign. So rev-vdW-DF2 missed our pass mark (0.2 eV and 25%, with differences under 50% off and 85% right in sign). Trends between faces are barely tested. No measured case had a halogen, a precursor or a large ligand, or was on Mo or a compound.", "A random 75 early fragments were searched again, about three times as hard and from another seed. In rev-vdW-DF2 that found a state over 0.1 eV lower (3% of a mean formation energy) in 6 of them, by at most 0.8 eV. The larger ones among them had had about 50 to 65 starts on PET-MAD, where later ones have 112."], "adsorption_energy_eV": {"reaction": "Br(g) → Br*", "unpaired_electrons_in_the_gas": 1, "rev-vdW-DF2": -3.9, "r²SCAN+rVV10": -4.12, "optB88-vdW": -3.84, "RPBE": -3.3, "range": "0.82 eV, 22% of their mean size (0.28 eV without RPBE)", "signs": "agree"}, "formation_energy_eV": {"reaction": "HBr(g) → Br* + 0.5 H2(g)", "rev-vdW-DF2": -2.22, "r²SCAN+rVV10": -2.43, "optB88-vdW": -2.21, "RPBE": -1.71, "range": "0.72 eV, 34% of their mean size (0.22 eV without RPBE)", "signs": "agree"}, "desorption": {"about": "Whole, by detailed balance with an ideal gas, assuming that every collision sticks with no barrier, on 15 sites a nm². It may react sooner. The adsorbate's atoms vibrate harmonically on a rigid slab, with imaginary modes and those under 50 cm⁻¹ raised to that, which understates the entropy of what is loosely bound.", "°C": [200, 300, 400], "rev-vdW-DF2_zero_point_change_on_adsorbing_eV": 0.02, "free_energy_of_adsorption_at_10_Pa_eV": {"rev-vdW-DF2": [-2.89, -2.68, -2.47], "r²SCAN+rVV10": [-3.1, -2.9, -2.69], "optB88-vdW": [-2.83, -2.62, -2.41], "RPBE": [-2.29, -2.08, -1.87]}, "log10_rate_constant_per_s": {"rev-vdW-DF2": [-26.8, -19.7, -14.6], "r²SCAN+rVV10": [-29.1, -21.5, -16.2], "optB88-vdW": [-26.1, -19.1, -14.1], "RPBE": [-20.4, -14.4, -10.1], "range": [8.7, 7.1, 6.1], "range_without_RPBE": [3.0, 2.4, 2.1]}}, "in_rev-vdW-DF2": {"bonded": "Br to 3 W", "bonds_to_the_slab_Å": {"Br1–W(s)": [2.64, 2.73, 2.73]}, "bader_charge_e": -0.49, "work_function_eV": {"clean": 5.02, "with_it": 4.83}, "d_band_centre_of_the_bonded_atoms_when_clean_eV": 0.0, "largest_move_of_a_slab_atom_Å": 0.08, "wavenumbers_cm-1": "84 89 159", "structure_Å": "Br1 0.00 0.00 2.12; W(s) 1.52 0.89 0.03; W(s) -0.33 -1.73 0.03; W(s) -1.32 0.93 0.03"}, "run_times": ["a search for a fragment's poses with the learned potential PET-MAD (65 atoms): 43 s on 16 vCPUs (AMD EPYC).", "relaxations with a learned potential, and not DFT (65 atoms): 3 s on one shared H100.", "rev-vdW-DF2 relaxation of a slab, 2 runs (64 to 65 atoms): 78 to 179 s each on 16 vCPUs (Intel Xeon).", "rev-vdW-DF2 single point on a slab, with a search for lower electronic states, 3 runs (64 to 65 atoms): 35 to 425 s each on 16 vCPUs (AMD EPYC).", "r²SCAN+rVV10 single point on a slab, with a search for lower electronic states, 2 runs (64 to 65 atoms): 170 to 196 s each on 16 vCPUs (AMD EPYC, Intel Xeon).", "optB88-vdW single point on a slab, with a search for lower electronic states, 2 runs (64 to 65 atoms): 48 to 75 s each on 16 vCPUs (AMD EPYC).", "RPBE single point on a slab, with a search for lower electronic states, 2 runs (64 to 65 atoms): 36 to 56 s each on 16 vCPUs (AMD EPYC).", "rev-vdW-DF2 force constants of an adsorbate by finite differences in the DFT code (65 atoms): 294 s on 16 vCPUs (Intel Xeon)."]}